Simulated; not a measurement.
{"formula": "Cu2CdSnSe4", "space_group": "I-42m", "property": "Seebeck coefficient against doping and temperature", "of": {"carriers": "electrons"}, "method": {"name": "Boltzmann equation at a constant relaxation time, on HSE06's bands with spin–orbit coupling, as our own script fitted them to its levels and r²SCAN's", "program": "The DFT code and BoltzTraP2 26.3.1", "known_error": "In our tests on five undoped semimetals at 300 K, it had the wrong sign in two, and missed the measured coefficients by 8 to 79 μV/K, while it gave another, Fe₂VAl, a false gap of about 1 eV. In our tests on 16 doped crystals with gaps under 1 eV in r²SCAN, it missed 66 measured coefficients by 20 μV/K in the median, and nine in ten by under 70."}, "notes": ["BoltzTraP2 interpolated the bands from 151 k-points that symmetry leaves distinct, and misses further points near the edges by about 3 meV.", "The undoped values hang on the gap, and the coefficient above all on the assumption that electrons and holes have the same relaxation time. At 300 and 600 K they hold only for a perfect crystal, since a real one's defects can outnumber so few carriers. At 300 K the coefficient can be tens of μV/K off, since the sums count no state over 18 kT from the Fermi level.", "Each mass is that of one parabolic band with as many electrons and the same conductivity or Seebeck coefficient. Those are of the electrons alone, and count the undoped crystal's own among them.", "The values without an axis are for grains of all orientations side by side.", "While one sign of carrier conducts, the coefficient depends on how the relaxation time changes with energy, and not on its length. The second set of values has scattering in proportion to the density of states, which in doped crystals missed measurements by more, nearly always falling short, and sometimes had the wrong sign.", "Doping only moves the Fermi level in the static crystal's bands, which is crude at 10²¹ per cm³. Phonon drag and polarons are left out, and whether the crystal can be so doped or so heated isn't calculated.", "The remaining notes are on the crystal's structure and ground state.", "r²SCAN puts Cu's and Ag's filled d levels too high, so such a compound's gap is typically 0.6 to 1.1 eV too narrow, and can close."], "caution": "Some of these results are doubtful; see the notes after them.", "structure": {"cell": {"a": 5.853, "c": 11.466}, "sites": [["Cu", "4d", 0, 0.5, 0.25], ["Cd", "2a", 0, 0, 0], ["Sn", "2b", 0, 0, 0.5], ["Se", "8i", 0.2441, 0.2441, 0.3595]], "relaxed_in": "r²SCAN", "starting_structure": "a measured one from the Crystallography Open Database"}, "values": {"seebeck_coefficient_microvolt_per_K": null}, "ground_state": {"method": "r²SCAN", "program": "dft", "energy_above_hull_meV_per_atom": 7, "magnetic_order": "none"}, "notes_on_the_results": {"notes": ["The fit to HSE06's levels misses by more than our check allows. So the figures are only a guide, and aren't counted as this crystal's values.", "The bands are r²SCAN's, corrected by a fit to HSE06's own levels at 59 k-points. Near the edges the fit misses a point that is left out of it by about 31 meV, on average.", "The bands have a gap of 0.58 eV, against next to no gap or overlap in r²SCAN with spin–orbit coupling. HSE06 was made self-consistent on a thin k-mesh, which can widen a narrow gap by about 0.05 eV.", "Within 0.3 eV of their bottom, the conduction bands have minima at Γ (one valley). Near the valence band's top the fit misses one of HSE06's own levels by 66 meV.", "If the real crystal has a gap, even HSE06 may leave it too narrow or closed, since the structure was relaxed without one, which can move the bonds that set it.", "The undoped crystal's own electrons and holes change the coefficient by 10 μV/K or more up to 10¹⁸ per cm³ at 900 K, and the second set's often at heavier doping and lower temperature too. Those values hang on the gap, and on giving electrons and holes the same relaxation time.", "A null Seebeck coefficient at one doping is where the Fermi level would lie over 0.5 eV beyond the gap, which wasn't calculated.", "The highest power factor is sought among the dopings of 10¹⁷ to 10²¹ per cm³ that give the coefficient the carriers' own sign, and leave the Fermi level within 0.5 eV of the gap. At 600 and 900 K it is still rising at one of those limits. At 600 and 900 K its coefficient is under 100 μV/K in size, so the carriers' own conduction of heat would leave a poor thermoelectric."]}, "run_times": {"this_property": ["r²SCAN+SOC single point with band energies, 7 runs (8 atoms, 245 k-points): from 31 s (bands at 5 k-points) to 1.8 min (bands at 59 k-points) on 16 vCPUs (AMD EPYC), summing to 7.8 min.", "Gaussian-process model of a hybrid's correction to the bands, 5 runs: 1 to 2 s each on 4 vCPUs (AMD EPYC), summing to 8 s.", "HSE06+SOC single point with band energies, 4 runs (8 atoms, 16 k-points, light settings): from 6.8 min (bands at 12 k-points) to 11 min (bands at 18 k-points) on 16 vCPUs (AMD EPYC), summing to 33 min.", "BoltzTraP2, band interpolation and Boltzmann transport (8 atoms, 10 bands, 151 irreducible k-points): 11 s on 4 vCPUs (AMD EPYC).", "BoltzTraP2, band interpolation and search for valleys (8 atoms, 10 bands, 151 irreducible k-points): 12 s on 4 vCPUs (AMD EPYC).", "Together these used 11 vCPU-hours."]}}